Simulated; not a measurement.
{"formula": "HgZn3S4", "space_group": "Pmn2_1", "property": "quasiparticle band gap", "method": {"name": "G₀W₀ from r²SCAN, without phonons or spin–orbit coupling, but for the values that name the coupling", "program": "dft", "known_error": "In our tests on 16 semiconductors with heavy atoms, none an oxide, G₀W₀ from r²SCAN missed the measured band gap by 0.2 eV on average without spin–orbit coupling, and by 0.13 with it."}, "notes": ["For the gap with spin–orbit coupling, each band edge is moved as the coupling moves it in r²SCAN.", "The DFT code gives the quasiparticle levels, and our own scripts extrapolate them in plane waves and k-points and interpolate them onto a denser mesh of k-points."], "structure": {"cell": {"a": 7.788, "b": 6.739, "c": 6.4}, "sites": [["Hg", "2a", 0, 0.1646, 0], ["Zn", "2a", 0, 0.8254, 0.495], ["Zn", "4b", 0.2494, 0.3358, 0.4933], ["S", "2a", 0, 0.1605, 0.3981], ["S", "2a", 0, 0.8086, 0.86], ["S", "4b", 0.2352, 0.657, 0.3584]], "relaxed_in": "r²SCAN", "starting_structure": "a calculated one from the Alexandria database"}, "values": {"band_gap_eV": 2.65, "gap_type": "direct", "valence_top_at": "Γ", "conduction_bottom_at": "Γ", "least_direct_gap_eV": 2.65, "numerical_error_eV": 0.08, "quasiparticle_weight_at_valence_top": 0.77, "quasiparticle_weight_at_conduction_bottom": 0.8, "gap_between_the_same_states_in_r²SCAN_eV": 1.75, "gap_between_the_same_states_with_bare_exchange_eV": 8.6, "band_gap_with_spin_orbit_eV": 2.65, "least_direct_gap_with_spin_orbit_eV": 2.65}, "ground_state": {"method": "r²SCAN", "program": "dft", "energy_above_hull_meV_per_atom": 16, "band_gap_eV": 1.75, "band_gap_with_spin_orbit_eV": 1.75, "magnetic_order": "none"}, "notes_on_the_results": {"notes": ["On 16 k-points, with the screening and the empty bands cut off at 100 eV, G₀W₀'s gap is an unconverged 2.55 eV. Extrapolating the mesh, from 8 and 16 points, changes that by +0.06 eV. Extrapolating the basis, by runs with harder PAW files and cutoffs of up to 260 eV on a coarser mesh, and by a remainder that is fitted to higher cutoffs in small cells, changes it by +0.04 eV. The numerical error is about ±0.08 eV, mostly from the k-mesh.", "Spin–orbit coupling changes r²SCAN's gap by under 0.02 eV."]}, "run_times": {"this_property": ["G₀W₀@r²SCAN quasiparticle energies with their ground state, 4 runs (16 atoms): from 16 s (2 k-points, 843 bands, 100 eV screening cutoff) to 53 s (8 k-points, 843 bands, 100 eV screening cutoff) on 4 vCPUs (AMD EPYC), summing to 2.6 min.", "G₀W₀@r²SCAN quasiparticle energies with their ground state, 2 runs (16 atoms): 25 s (16 k-points, 843 bands, 100 eV screening cutoff) and 61 s (2 k-points, 3,302 bands, 260 eV screening cutoff) on 16 vCPUs (AMD EPYC).", "r²SCAN single point with band energies (16 atoms, 36 k-points, bands at 2 k-points): 11 s on 4 vCPUs (AMD EPYC).", "r²SCAN+SOC single point with band energies (16 atoms, 36 k-points, with a search for the band edges over many further k-points): 21 s on 16 vCPUs (AMD EPYC).", "Together these used 40 vCPU-minutes."]}}